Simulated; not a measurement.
{"formula": "Rb2Ag2ZrSe2S2", "space_group": "C2", "property": "orbital make-up of the electronic states", "method": {"name": "r²SCAN+rVV10, with Löwdin's projections of the states", "program": "our DFT code", "known_error": "In our tests on 61 crystals, our DFT code and VASP agreed within 0.05 eV on a centre and 1 point on a share nine times in ten, but another choice of orbitals often changes a share by 10 to 60% of itself, and typically moves a centre by 0.1 eV, or by 0.3 for an early metal's d and 0.7 for a metal's p."}, "notes": ["Our DFT code projects the states on free atoms' orbitals, made orthogonal by Löwdin's method, and our own script averages over energy, so counts and shares are approximate.", "A shell's centre is the mean energy of the middle 80% of its filled states, over all its element's atoms, and its marks are the means around their 10% and 90% points. Its count includes its share of the bonds, so a formally empty shell has one too.", "Energies are from the valence-band top, and states are counted down to −12 eV, or −17 for Rb 4p, Zr 4d, Se 4p and S 3p. A shell may have gaps between its marks, so its centre is a mean and needn't be a level. Weight in a distant band can pull a mark far out, and the centre too.", "The shares of the highest filled and the lowest empty state are means over any states that are degenerate with them. Those within 0.3 eV can differ, since a flatter band nearby can outweigh that state.", "These states are calculated without spin–orbit coupling, which would split Rb 4p and Se 4p.", "The remaining notes are on the crystal's structure and ground state.", "r²SCAN+rVV10 puts Cu's and Ag's filled d levels too high, so such a compound's gap is typically 0.6 to 1.1 eV too narrow, and can close."], "caution": "Some of these results are doubtful; see the notes after them.", "structure": {"cell": {"a": 6.116, "b": 13.592, "c": 6.098, "beta": 91.16}, "sites": [["Rb", "4c", 0.2544, 0, 0.2669], ["Ag", "2a", 0, 0.7403, 0], ["Ag", "2b", 0, 0.2419, 0.5], ["Zr", "2a", 0, 0.244, 0], ["Se", "4c", 0.2421, 0.3551, 0.2399], ["S", "4c", 0.2226, 0.1376, 0.7771]], "relaxed_in": "r²SCAN+rVV10", "starting_structure": "a calculated one from the Open Quantum Materials Database"}, "values": {"filled_shells": {"Rb 4p": {"electrons_per_atom": 6.0, "centre_eV": -10.85, "lower_mark_eV": -11.0, "upper_mark_eV": -10.8}, "Ag 4d": {"electrons_per_atom": 9.8, "centre_eV": -3.5, "lower_mark_eV": -4.4, "upper_mark_eV": -1.5}, "Zr 4d": {"electrons_per_atom": 2.9, "centre_eV": null, "lower_mark_eV": null, "upper_mark_eV": -1.1}, "Se 4p": {"electrons_per_atom": 4.8, "centre_eV": -1.96, "lower_mark_eV": -4.1, "upper_mark_eV": -0.4}, "S 3p": {"electrons_per_atom": 4.9, "centre_eV": -2.34, "lower_mark_eV": -4.4, "upper_mark_eV": -0.6}}, "shares_within_0.3_eV_of_the_valence_band_top_percent": {"Se 4p": 47, "S 3p": 29, "Ag 4d": 19, "Zr 4d": 2, "the rest": 3}, "shares_within_0.3_eV_of_the_conduction_band_bottom_percent": {"Zr 4d": 23, "Se 4p": 7, "S 3p": 5, "Ag 4d": 1, "the rest": 65}, "shares_of_the_highest_filled_state_percent": {"Se 4p": 46, "S 3p": 30, "Ag 4d": 22, "the rest": 2}, "shares_of_the_lowest_empty_state_percent": {"Se 4p": 4, "S 3p": 3, "Zr 4d": 1, "the rest": 90}}, "ground_state": {"method": "r²SCAN+rVV10", "program": "our DFT code", "energy_above_hull_meV_per_atom": 33, "magnetic_order": "none"}, "notes_on_the_results": {"notes": ["Part of Zr 4d lies far down, among the s bands, which pull its lower mark down to −8.3 eV, and can pull its centre too, which comes out at −2.51 eV, so neither is given as a value.", "The highest energy at which Rb 4p holds most of the states is −10.72 eV, and the next band begins 6.00 eV above that.", "The rest of the states lies in shells that aren't named, such as most elements' outer s, or in no orbital, as between the atoms. At the conduction-band bottom it is so large that the named shells are a poor description. Most metals' empty p shells aren't projected on, so their neighbours' counts and shares take in part of that weight."]}, "run_times": {"this_property": ["Our DFT code, r²SCAN+rVV10 single point with density of states (9 atoms, 100 k-points, 900-point k-mesh for the density of states): 77 s on 16 vCPUs (Intel Xeon)."]}}